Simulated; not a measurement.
{"formula": "ScRu3Ga4", "space_group": "Pmma", "property": "Mössbauer parameters", "of": {"nucleus": "99Ru"}, "method": {"name": "r²SCAN", "program": "dft", "known_error": "In our tests its isomer shifts missed 11 measured ones by 0.06 mm/s on average, of a range of 1.9."}, "notes": ["The parameters are for atoms at rest. Velocities are for the γ ray of 89.4 keV. The coupling is eQVzz, for the excited level's tabulated quadrupole moment Q of +231 mb (Stone, IAEA, INDC(NDS)-0833, 2021). A site's number counts its element's sites in the structure's order.", "The isomer shift is against Ru metal, from the density at the nucleus by a straight line that is fitted to the measured shifts of 11 sites. Four of those are complex ions, which we calculated in salts of our own choice. We haven't compared this nucleus's calculated couplings with measured ones."], "structure": {"cell": {"a": 8.606, "b": 6.25, "c": 4.334}, "sites": [["Sc", "2a", 0, 0, 0], ["Ru", "2b", 0, 0.5, 0], ["Ru", "2e", 0.25, 0, 0.459], ["Ru", "2f", 0.25, 0.5, 0.504], ["Ga", "4h", 0, 0.275, 0.5], ["Ga", "4k", 0.25, 0.2765, 0.9982]], "relaxed_in": "r²SCAN", "starting_structure": "a calculated one from the Alexandria database"}, "values": {"sites": {"Ru1": {"isomer_shift_mm_per_s": -0.5, "quadrupole_coupling_mm_per_s": -0.18, "Vzz_1e21_V_per_m2": -2.32, "asymmetry": 0.36, "Vzz_axis": "along b"}, "Ru2": {"isomer_shift_mm_per_s": -0.5, "quadrupole_coupling_mm_per_s": -0.07, "Vzz_1e21_V_per_m2": -0.91, "asymmetry": 0.72, "Vzz_axis": "along a"}, "Ru3": {"isomer_shift_mm_per_s": -0.71, "quadrupole_coupling_mm_per_s": 0.14, "Vzz_1e21_V_per_m2": 1.77, "asymmetry": 0.39, "Vzz_axis": "along b"}}, "mean_isomer_shift_mm_per_s": -0.57}, "ground_state": {"method": "r²SCAN", "program": "dft", "energy_above_hull_meV_per_atom": 87, "magnetic_order": "none"}, "notes_on_the_results": {"notes": ["At Ru2, a coarser mesh of k-points changes the quadrupole coupling by 0.01 mm/s.", "By Löwdin's projections, Ru1's d orbitals hold 7.55 electrons, and dxy + dx²−y² − (dxz + dyz)/2 − dz² is −0.10, with z along the axis of Vzz; Ru2's d orbitals hold 7.49 electrons, and dxy + dx²−y² − (dxz + dyz)/2 − dz² is −0.07, with z along the axis of Vzz; Ru3's d orbitals hold 7.54 electrons, and dxy + dx²−y² − (dxz + dyz)/2 − dz² is −0.07, with z along the axis of Vzz. These counts move charge from anions to cations, so they compare only between sites with like neighbours, and to about 0.03 electron. A positive imbalance makes Vzz more positive, but uneven p orbitals, which aren't counted, often outweigh it."]}, "run_times": {"this_property": ["r²SCAN single point with electric field gradients, 2 runs (16 atoms): 12 s (360 k-points) and 22 s (864 k-points) on 16 vCPUs (Intel Xeon).", "r²SCAN single point (16 atoms, 360 k-points): 20 s on 16 vCPUs (Intel Xeon).", "Together these used 14 vCPU-minutes."]}}